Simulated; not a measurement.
{"formula": "Ba3LaTa3O12", "space_group": "R3m", "property": "infrared spectrum", "method": {"name": "r²SCAN, from the harmonic vibrations at Γ and the Born charges", "program": "dft", "known_error": "In our tests of r²SCAN on 200 measured infrared and Raman lines of 41 crystals, half of the frequencies were within 1.6% and nine in ten within 7%, soft ones worst, but no intensity was compared with a measurement."}, "notes": ["By symmetry, the optical modes are 14A1 + 18E, seen in both Raman and infrared spectra; and 4A2, seen in neither.", "Only a few kinds of bond are examined in naming a mode's motion, so it may also stretch others.", "The lines are at their harmonic, transverse frequencies, and a negative one is imaginary. Stability away from Γ wasn't calculated. Intensities are areas, averaged over directions and for a mole of the formula as it's written. A relative one has the largest as 100, and is null where symmetry forbids the line. Brackets give the direction of the field that is absorbed. Only the main shares of the kinetic energy are given.", "The values leave out spin–orbit coupling.", "The remaining notes are on the crystal's structure and ground state.", "In a wide-gap oxide of Ti, V, Nb, Ta, Mo or W, the gap in r²SCAN is typically 0 to 15% below the measured edge of absorption, by our tests."], "caution": "Some of these results are doubtful; see the notes after them.", "values": {"infrared_active_lines": 32, "strongest_line_cm-1": null, "as_calculated_for_the_unstable_structure": {"strongest_line_cm-1": 193, "its_intensity_km_per_mol": 6711, "total_intensity_km_per_mol": 24241, "highest_polar_longitudinal_frequency_cm-1": 856, "lines": [{"frequency_cm-1": -165, "symmetry": "A2", "relative_intensity": null, "raman_active": false, "kinetic_energy": "O 100%"}, {"frequency_cm-1": -70, "symmetry": "E (⊥ c)", "relative_intensity": 27, "raman_active": true, "kinetic_energy": "La 62%, O 29%"}, {"frequency_cm-1": 99, "symmetry": "E (⊥ c)", "relative_intensity": 2, "raman_active": true, "kinetic_energy": "Ba 49%, Ta 34%"}, {"frequency_cm-1": 104, "symmetry": "A1 (∥ c)", "relative_intensity": 2, "raman_active": true, "kinetic_energy": "La 45%, Ba 40%"}, {"frequency_cm-1": 106, "symmetry": "E (⊥ c)", "relative_intensity": 0, "raman_active": true, "kinetic_energy": "Ba 53%, O 31%, Ta 16%"}, {"frequency_cm-1": 119, "symmetry": "A1 (∥ c)", "relative_intensity": 0, "raman_active": true, "kinetic_energy": "Ba 75%, Ta 22%"}, {"frequency_cm-1": 119, "symmetry": "A1 (∥ c)", "relative_intensity": 0, "raman_active": true, "kinetic_energy": "Ba 92%"}, {"frequency_cm-1": 126, "symmetry": "A1 (∥ c)", "relative_intensity": 11, "raman_active": true, "kinetic_energy": "Ba 44%, La 25%, Ta 15%"}, {"frequency_cm-1": 134, "symmetry": "E (⊥ c)", "relative_intensity": 2, "raman_active": true, "kinetic_energy": "O 46%, Ba 42%"}, {"frequency_cm-1": 144, "symmetry": "E (⊥ c)", "relative_intensity": 18, "raman_active": true, "kinetic_energy": "Ba 68%, Ta 16%"}, {"frequency_cm-1": 147, "symmetry": "E (⊥ c)", "relative_intensity": 8, "raman_active": true, "kinetic_energy": "Ba 43%, O 29%, Ta 27%"}, {"frequency_cm-1": 173, "symmetry": "A2", "relative_intensity": null, "raman_active": false, "kinetic_energy": "O 100%"}, {"frequency_cm-1": 174, "symmetry": "A1 (∥ c)", "relative_intensity": 1, "raman_active": true, "kinetic_energy": "Ta 72%"}, {"frequency_cm-1": 175, "symmetry": "E (⊥ c)", "relative_intensity": 3, "raman_active": true, "kinetic_energy": "O 55%, Ta 35%"}, {"frequency_cm-1": 193, "symmetry": "E (⊥ c)", "relative_intensity": 100, "raman_active": true, "kinetic_energy": "O 60%, Ta 34%"}, {"frequency_cm-1": 210, "symmetry": "A1 (∥ c)", "relative_intensity": 0, "raman_active": true, "kinetic_energy": "Ta 93%"}, {"frequency_cm-1": 231, "symmetry": "A2", "relative_intensity": null, "raman_active": false, "kinetic_energy": "O 100%"}, {"frequency_cm-1": 244, "symmetry": "E (⊥ c)", "relative_intensity": 1, "raman_active": true, "kinetic_energy": "O 54%, Ta 43%"}, {"frequency_cm-1": 273, "symmetry": "E (⊥ c)", "relative_intensity": 0, "raman_active": true, "kinetic_energy": "O 83%, Ta 16%"}, {"frequency_cm-1": 277, "symmetry": "A1 (∥ c)", "relative_intensity": 50, "raman_active": true, "kinetic_energy": "O 74%, Ta 20%"}, {"frequency_cm-1": 280, "symmetry": "A2", "relative_intensity": null, "raman_active": false, "kinetic_energy": "O 100%"}, {"frequency_cm-1": 301, "symmetry": "E (⊥ c)", "relative_intensity": 5, "raman_active": true, "kinetic_energy": "O 96%"}, {"frequency_cm-1": 305, "symmetry": "E (⊥ c)", "relative_intensity": 0, "raman_active": true, "kinetic_energy": "O 93%"}, {"frequency_cm-1": 389, "symmetry": "E (⊥ c)", "relative_intensity": 1, "raman_active": true, "kinetic_energy": "O 99%"}, {"frequency_cm-1": 420, "symmetry": "E (⊥ c)", "relative_intensity": 0, "raman_active": true, "kinetic_energy": "O 100%"}, {"frequency_cm-1": 421, "symmetry": "A1 (∥ c)", "relative_intensity": 0, "raman_active": true, "kinetic_energy": "O 98%"}, {"frequency_cm-1": 429, "symmetry": "A1 (∥ c)", "relative_intensity": 0, "raman_active": true, "kinetic_energy": "O 96%"}, {"frequency_cm-1": 447, "symmetry": "A1 (∥ c)", "relative_intensity": 0, "raman_active": true, "kinetic_energy": "O 95%"}, {"frequency_cm-1": 514, "symmetry": "E (⊥ c)", "relative_intensity": 34, "raman_active": true, "kinetic_energy": "O 100%", "motion": "stretches Ta–O"}, {"frequency_cm-1": 555, "symmetry": "E (⊥ c)", "relative_intensity": 7, "raman_active": true, "kinetic_energy": "O 99%", "motion": "stretches Ta–O"}, {"frequency_cm-1": 557, "symmetry": "A1 (∥ c)", "relative_intensity": 40, "raman_active": true, "kinetic_energy": "O 97%", "motion": "stretches Ta–O"}, {"frequency_cm-1": 568, "symmetry": "E (⊥ c)", "relative_intensity": 24, "raman_active": true, "kinetic_energy": "O 95%", "motion": "stretches Ta–O"}, {"frequency_cm-1": 671, "symmetry": "E (⊥ c)", "relative_intensity": 20, "raman_active": true, "kinetic_energy": "O 93%", "motion": "stretches Ta–O"}, {"frequency_cm-1": 775, "symmetry": "A1 (∥ c)", "relative_intensity": 0, "raman_active": true, "kinetic_energy": "O 96%", "motion": "stretches Ta–O"}, {"frequency_cm-1": 826, "symmetry": "A1 (∥ c)", "relative_intensity": 1, "raman_active": true, "kinetic_energy": "O 99%", "motion": "stretches Ta–O"}, {"frequency_cm-1": 855, "symmetry": "A1 (∥ c)", "relative_intensity": 0, "raman_active": true, "kinetic_energy": "O 99%", "motion": "stretches Ta–O"}]}}, "structure": {"cell": {"a": 5.751, "c": 27.678}, "sites": [["Ba", "3a", 0, 0, 0], ["Ba", "3a", 0, 0, 0.1546], ["Ba", "3a", 0, 0, 0.5776], ["La", "3a", 0, 0, 0.722], ["Ta", "3a", 0, 0, 0.2901], ["Ta", "3a", 0, 0, 0.4434], ["Ta", "3a", 0, 0, 0.8664], ["O", "9b", 0.1662, 0.8338, 0.3241], ["O", "9b", 0.1656, 0.8344, 0.9091], ["O", "9b", 0.1685, 0.8315, 0.078], ["O", "9b", 0.1689, 0.8311, 0.4934]], "relaxed_in": "r²SCAN", "starting_structure": "a calculated one from the Materials Project"}, "ground_state": {"method": "r²SCAN", "program": "dft", "energy_above_hull_meV_per_atom": 42, "magnetic_order": "none"}, "notes_on_the_results": {"notes": ["No line or strength counts as a value, since the structure is unstable.", "The Born charges, as means over directions and each element's atoms, are 2.81 for Ba, 4.85 for La, 6.69 for Ta and −2.78 for O. A line's dipole needn't follow from the mean Born charges, since their principal values run from −5.16 to −1.76 for O.", "An imaginary frequency means that in r²SCAN the crystal would distort along that vibration. Moving the atoms along the vibration at 165i cm⁻¹ would lower the space group to R3."]}, "run_times": {"this_property": ["r²SCAN DFPT Γ-point phonons, permittivity and Born charges with their ground state (19 atoms, 32 k-points, further k-points of its own for the field's response): 75 s on 4 vCPUs (AMD EPYC 9R45)."]}}